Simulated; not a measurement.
{"formula": "Sr2MgAg2", "space_group": "C2/c", "property": "Bader charges", "method": {"name": "r²SCAN, with Bader's analysis of the density", "program": "our DFT code", "known_error": "In our tests on over 100 crystals, our DFT code's and VASP's mean charges of an element differed by 0.01 e in the median, and by about 0.3 e at most, in perchlorates, where our DFT code's match a calculation with all the electrons."}, "notes": ["A Bader charge is not an oxidation state: in a salt it's usually smaller, and in an alloy it also counts how the atoms share the space.", "Our own script averages the atoms' charges, and gives any maximum of the density on a bond between two like atoms of a non-metal or metalloid to those atoms.", "Electrons between the atoms, as in an electride, count as an atom's unless the density has a maximum there."], "values": {"mean_charges_e": {"Sr": 1.27, "Mg": 0.67, "Ag": -1.61}, "mean_basin_volumes_Å3": {"Sr": 23.1, "Mg": 20.5, "Ag": 40.2}}, "structure": {"cell": {"a": 11.224, "b": 6.306, "c": 8.569, "beta": 103.95}, "sites": [["Sr", "8f", 0.1479, 0.1397, 0.1467], ["Mg", "4e", 0, 0.6268, 0.25], ["Ag", "8f", 0.1375, 0.3589, 0.5028]], "relaxed_in": "r²SCAN", "starting_structure": "a calculated one, made by putting other elements into a structure from the Materials Project or the Crystallography Open Database and relaxing it with the learned potential PET-OMat"}, "ground_state": {"method": "r²SCAN", "program": "our DFT code", "energy_above_hull_meV_per_atom": 10, "magnetic_order": "none"}, "run_times": {"this_property": ["Our DFT code, r²SCAN single point with Bader charges (10 atoms, 300 k-points): 13 s on 16 vCPUs (AMD EPYC)."]}}